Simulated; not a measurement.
{"formula": "Y2Ru3Zn", "space_group": "R-3m", "property": "electric field gradients and quadrupole couplings", "method": {"name": "r²SCAN", "program": "dft", "known_error": "In our tests on 74 crystals, none a known magnet or with a U, 83 quadrupole couplings lay typically 10% from the measured ones, but small ones can be far off, and in four salts with nearly degenerate d orbitals Fe's Mössbauer splittings were mostly 1.6 to 3 times too large."}, "notes": ["The gradients are for atoms at rest. Vzz is the tensor's principal value of largest size. A coupling is the size of eQVzz/h, for the isotope's tabulated quadrupole moment Q (Stone, IAEA, INDC(NDS)-0833, 2021).", "The gradients are those of the magnetic state, whose order, uneven filling of the orbitals or slight distortion can give a site a gradient or an asymmetry that the structure's symmetry forbids. Where it makes a site's atoms differ, the largest is given. An NQR line leaves out the hyperfine field of that order, which would split it.", "The remaining notes are on the crystal's structure and ground state.", "r²SCAN can give a metal moments that are too large, or that the real one lacks, and can choose the wrong order."], "caution": "Some of these results are doubtful; see the notes after them.", "structure": {"cell": {"a": 5.342, "c": 12.947}, "sites": [["Y", "6c", 0, 0, 0.3769], ["Ru", "9d", 0.5, 0, 0.5], ["Zn", "3a", 0, 0, 0]], "relaxed_in": "r²SCAN", "starting_structure": "a calculated one from the Alexandria database"}, "values": {"sites": {"Y": {"Vzz_1e21_V_per_m2": -1.95, "asymmetry": 0.0}, "Ru": {"Vzz_1e21_V_per_m2": -4.68, "asymmetry": 0.71, "isotope": "101Ru", "quadrupole_coupling_size_MHz": 52.1, "highest_NQR_line_MHz": 14.4}, "Zn": {"Vzz_1e21_V_per_m2": -6.15, "asymmetry": 0.0, "Vzz_axis": "along c", "isotope": "67Zn", "quadrupole_coupling_size_MHz": 18.1, "highest_NQR_line_MHz": 5.44}}}, "ground_state": {"method": "r²SCAN", "program": "dft", "energy_above_hull_meV_per_atom": 1, "magnetic_order": "ferromagnetic", "kind_of_order_is_decided_in_this_method": false}, "notes_on_the_results": {"notes": ["At Y and Ru, a coarser mesh of k-points may change the gradient by up to a quarter, or by 0.04 × 10²¹ V/m² where it is small.", "The remaining notes are on the crystal's structure and ground state.", "The magnetic order is undecided, since the lowest states are too close to rank with confidence.", "The ground state leaves out spin–orbit coupling, which is strong on Ru, and can change or remove the moments, and with them the order and any gap."]}, "run_times": {"this_property": ["r²SCAN single point with electric field gradients, 2 runs (6 atoms, spin-polarised): 23 s (12×12×12 k-mesh) and 44 s (16×16×16 k-mesh) on 16 vCPUs (AMD EPYC)."]}}